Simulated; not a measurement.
{"material": "amorphous SiO₂/largely crystalline HfO₂ with an oxide layer of 75% Sr and 25% Sn", "family": "dipole layers between amorphous silica and largely crystalline hafnia", "design": {"dopant": "Sr", "codopant": "Sn", "share": 25}, "added_cations_1e14_per_cm2": {"Sn": 1.81, "Sr": 5.44}, "method": "Learned potentials made this structure. NEP89 quenched the two films, and PET-MAD relaxed them, and then, with every mass set to 25 u, melted the middle of the stack at 5000 K, held it at 3200 K for 4.5 ps, cooled it to 1400 K in 9 ps and then to 100 K, and relaxed it. r²SCAN at 500 eV (PAW, Γ point, dipole correction) then relaxed it for up to 12 steps, towards 0.12 eV/Å. Atoms tagged 0 stayed where the potentials put them, and those tagged 2 moved as one body. The undoped stacks' and crystalline oxides' values were calculated beforehand in the DFT code, with the same PAW files. A threshold shift is the vacuum step of a blank, which is the same stack with a layer of HfO₂, less this stack's.", "check_against_measurements": "This method missed its check: for six elements, differences between mean shifts were 0.32 V off, where 0.25 was allowed and predicting no change gives 0.44. That supports a large change's direction, and not its size. The other quantities are unchecked. No measured shift was compared for Sn. Measured with Sr alone, in other stacks: the most negative of five caps of unknown dose (Kirsch et al., Applied Physics Letters, 2008), whose shifts were 0.25 to 0.6 V in size (Sivasubramani et al., VLSI Symposium 2007).", "limits": "There is no silicon channel, gate metal or fixed charge, and the layer was put at the interface by hand. The potentials have no explicit long-range electrostatics. PET-MAD's energies favour large dipoles more than r²SCAN's do, so it probably exaggerates differences between layers. The slab's free faces can set its gap. The melt's height is fixed by an assumed volume for each oxide, which the added thickness mostly repeats.", "note": "This is one small glass. Its step scatters from glass to glass by 0.6 to 1.2 V, depending on the layer, so only the mean of many is a prediction. A state's shares are as the DFT code divides it among the atoms, and another division would give other shares.", "zero_of_the_shifts": "The blank only adds HfO₂ to HfO₂, which should shift nothing, yet its vacuum step lies 0.26 ± 0.05 V from that of the stack with no layer, for an unknown cause. So the zero of these shifts is unsure by about that much, and those from the blank were mostly more negative than the measured ones.", "threshold_shift_of_all_cells_V": {"mean": -0.89, "standard_error": 0.088, "cells": 121, "mean_from_the_stack_with_no_layer": -0.623}, "r2SCAN": {"vacuum_step_hafnia_less_silica_eV": -0.702, "slab_gap_eV": 3.697, "highest_filled_state_shares": {"Si": 0.0, "O": 0.95, "Hf": 0.05, "Sn": 0.0, "Sr": 0.0}, "lowest_empty_state_shares": {"Si": 0.02, "O": 0.59, "Hf": 0.07, "Sn": 0.28, "Sr": 0.04}, "threshold_shift_V": -0.771, "largest_force_left_eV_per_angstrom": 0.317, "dopants": {"Sn": {"effective_coordination_number": 4.96, "oxygen_bond_angstrom": 2.04, "share_of_its_oxygens_on_Si": 0.4, "share_of_its_oxygens_on_Hf": 0.6}, "Sr": {"effective_coordination_number": 5.18, "oxygen_bond_angstrom": 2.523, "share_of_its_oxygens_on_Si": 0.5, "share_of_its_oxygens_on_Hf": 0.5}}, "Si_O_Si_bridges": 43, "oxygens_on_one_Si": 10, "O_O_bonds": 0}, "structure_from_the_learned_potentials": {"cell_angstrom": [10.5, 10.5, 29.0], "elements": "Si Si O O O O O Si O O Si O O O Si O O O Si O O Si Si O O O O Si O O O O Si O Si O Si O Si O O O O O Si O Si Si Si O O Si Si O O O O O O Si O O O O O Si O Si Si O Si O O O O Hf O Hf Hf Hf O O O O O O Hf Hf Hf O O O Hf Hf Hf O O O O O Hf O O O O Hf Hf O O Hf O Hf O O O Hf Hf O O O Hf Hf O O Hf O Hf Hf O Hf O Hf O O O O O O O O O O O O O O O O O Sn Sn Sr Sr O Sr Sr O O Sr O O Sr", "tags": "000111010100000011001001000110110001111011011111100000000101101100010110222122122112112112122112112122221111222212121212121111222122111111112222111111111111111111", "positions_angstrom": [[7.484, 8.54, 6.206], [7.099, 0.85, 6.195], [1.597, 6.34, 5.864], [5.591, 4.332, 11.919], [4.37, 7.676, 11.897], [5.047, 2.339, 10.353], [4.735, 9.194, 8.873], [5.943, 0.188, 12.953], [6.748, 2.186, 5.329], [7.642, 2.556, 9.851], [2.865, 2.581, 6.331], [6.34, 3.605, 7.439], [8.898, 7.745, 6.253], [1.711, 3.65, 5.895], [1.023, 4.974, 6.506], [5.766, 0.5, 7.095], [8.332, 9.009, 16.09], [8.492, 7.183, 10.023], [5.43, 6.338, 5.97], [4.28, 2.982, 5.691], [5.813, 6.219, 13.655], [6.027, 9.98, 8.345], [9.657, 0.68, 8.025], [7.882, 5.634, 12.028], [5.428, 6.012, 7.585], [2.886, 7.628, 7.821], [1.308, 4.886, 8.108], [1.645, 3.217, 12.034], [0.226, 8.212, 10.759], [9.919, 5.189, 6.314], [6.589, 0.241, 9.644], [0.813, 4.383, 12.787], [6.574, 5.019, 8.222], [10.076, 2.051, 8.82], [5.82, 3.424, 5.898], [9.67, 2.093, 11.403], [4.415, 3.69, 11.024], [3.276, 3.459, 12.143], [3.568, 9.094, 11.761], [6.456, 7.503, 5.54], [3.676, 4.44, 9.733], [9.277, 4.495, 10.068], [7.07, 8.876, 7.754], [2.37, 9.389, 12.764], [4.5, 7.112, 13.419], [6.69, 5.132, 9.805], [8.133, 5.64, 10.425], [6.644, 5.023, 12.93], [6.494, 1.624, 10.476], [3.097, 2.569, 7.931], [2.08, 8.963, 5.735], [1.762, 10.338, 6.565], [2.645, 7.499, 6.216], [8.332, 1.097, 7.215], [2.472, 10.2, 8.009], [7.482, 9.965, 5.395], [10.321, 6.966, 8.265], [2.77, 9.064, 10.308], [4.007, 6.961, 5.527], [9.801, 8.051, 9.478], [4.737, 10.232, 11.953], [2.395, 1.121, 5.811], [9.593, 9.748, 8.996], [1.531, 3.167, 10.294], [0.201, 0.15, 6.895], [9.241, 6.435, 7.143], [7.943, 5.784, 7.835], [9.238, 2.835, 10.074], [3.154, 8.936, 8.743], [6.744, 1.332, 12.075], [2.35, 3.781, 8.974], [5.884, 4.93, 5.242], [5.531, 4.115, 21.741], [5.533, 7.615, 21.735], [8.058, 0.622, 21.935], [10.415, 7.514, 19.652], [8.055, 7.62, 21.932], [4.274, 0.615, 23.318], [5.691, 0.643, 19.524], [9.524, 4.117, 23.33], [2.804, 7.612, 21.926], [9.434, 3.486, 16.307], [8.035, 1.398, 15.519], [0.284, 0.628, 21.737], [1.433, 1.807, 12.812], [1.474, 5.944, 20.088], [4.276, 4.113, 23.324], [0.011, 4.131, 19.701], [2.667, 9.282, 18.501], [5.564, 2.367, 23.698], [6.28, 5.83, 19.961], [0.28, 4.115, 21.747], [9.524, 7.618, 23.319], [10.102, 7.966, 16.231], [8.414, 2.236, 17.348], [3.125, 2.361, 23.753], [9.435, 9.329, 19.848], [9.869, 6.329, 15.312], [0.316, 9.37, 23.681], [6.815, 9.378, 20.059], [1.692, 9.366, 22.214], [0.282, 7.614, 21.737], [2.808, 0.618, 21.928], [3.125, 9.363, 23.739], [1.056, 8.562, 14.996], [0.088, 0.621, 19.546], [5.745, 3.944, 19.389], [3.904, 4.448, 18.646], [8.374, 5.873, 23.752], [9.528, 0.619, 23.322], [5.535, 0.625, 21.739], [1.688, 2.365, 22.227], [1.165, 7.764, 17.94], [5.564, 9.366, 23.686], [6.742, 2.308, 20.141], [6.94, 5.868, 22.224], [2.608, 2.545, 18.209], [8.056, 4.118, 21.944], [4.321, 9.683, 19.527], [3.126, 5.868, 23.75], [5.527, 7.717, 19.556], [6.943, 9.37, 22.222], [9.484, 2.482, 19.214], [1.718, 0.631, 18.29], [8.053, 9.242, 18.295], [6.944, 3.658, 17.816], [4.273, 7.612, 23.314], [1.688, 5.862, 22.226], [8.377, 9.369, 23.75], [2.545, 5.862, 18.338], [0.314, 5.87, 23.698], [6.94, 2.369, 22.229], [1.437, 2.43, 20.09], [9.427, 5.742, 19.768], [3.709, 7.396, 18.813], [6.507, 7.908, 17.916], [1.256, 4.215, 18.07], [4.625, 8.299, 14.547], [9.363, 0.376, 17.885], [2.603, 6.133, 16.376], [8.376, 2.368, 23.758], [5.564, 5.867, 23.69], [0.316, 2.365, 23.701], [2.804, 4.114, 21.941], [3.189, 9.446, 16.584], [1.411, 9.318, 20.117], [6.655, 0.309, 17.658], [2.552, 2.492, 16.291], [5.33, 0.716, 14.406], [2.871, 7.855, 15.435], [6.916, 10.307, 15.463], [2.828, 0.698, 14.616], [0.746, 6.907, 12.778], [3.013, 6.512, 13.782], [7.714, 5.437, 16.214], [9.018, 2.609, 13.668], [7.301, 4.183, 14.098], [9.161, 7.559, 17.997], [1.129, 4.35, 15.452], [7.061, 9.659, 13.53], [4.435, 2.041, 18.923], [0.758, 0.139, 11.118]]}, "structure_after_r2SCAN": {"cell_angstrom": [10.5, 10.5, 29.0], "elements": "Si Si O O O O O Si O O Si O O O Si O O O Si O O Si Si O O O O Si O O O O Si O Si O Si O Si O O O O O Si O Si Si Si O O Si Si O O O O O O Si O O O O O Si O Si Si O Si O O O O Hf O Hf Hf Hf O O O O O O Hf Hf Hf O O O Hf Hf Hf O O O O O Hf O O O O Hf Hf O O Hf O Hf O O O Hf Hf O O O Hf Hf O O Hf O Hf Hf O Hf O Hf O O O O O O O O O O O O O O O O O Sn Sn Sr Sr O Sr Sr O O Sr O O Sr", "tags": "000111010100000011001001000110110001111011011111100000000101101100010110222122122112112112122112112122221111222212121212121111222122111111112222111111111111111111", "positions_angstrom": [[7.484, 8.54, 6.206], [7.099, 0.85, 6.195], [1.597, 6.34, 5.864], [5.385, 4.716, 11.872], [4.631, 7.943, 11.919], [5.136, 2.586, 10.191], [4.735, 9.194, 8.873], [5.713, 0.272, 12.731], [6.748, 2.186, 5.329], [7.692, 2.583, 9.785], [2.865, 2.581, 6.331], [6.34, 3.605, 7.439], [8.898, 7.745, 6.253], [1.711, 3.65, 5.895], [1.023, 4.974, 6.506], [5.766, 0.5, 7.095], [7.929, 8.504, 15.747], [8.497, 7.143, 10.053], [5.43, 6.338, 5.97], [4.28, 2.982, 5.691], [6.178, 6.496, 13.588], [6.027, 9.98, 8.345], [9.657, 0.68, 8.025], [7.957, 5.395, 12.013], [5.428, 6.012, 7.585], [2.886, 7.628, 7.821], [1.308, 4.886, 8.108], [1.72, 3.118, 11.963], [0.224, 8.234, 10.701], [9.919, 5.189, 6.314], [6.561, 0.3, 9.617], [0.976, 4.354, 12.656], [6.574, 5.019, 8.222], [10.076, 2.051, 8.82], [5.82, 3.424, 5.898], [9.615, 2.089, 11.433], [4.403, 3.818, 10.968], [3.349, 3.283, 12.045], [3.569, 9.146, 11.69], [6.456, 7.503, 5.54], [3.57, 4.552, 9.728], [9.35, 4.489, 10.005], [7.07, 8.876, 7.754], [2.389, 9.212, 12.754], [4.842, 7.355, 13.424], [6.723, 5.104, 9.798], [8.178, 5.579, 10.421], [6.599, 5.079, 12.894], [6.482, 1.728, 10.369], [3.097, 2.569, 7.931], [2.08, 8.963, 5.735], [1.762, 10.338, 6.565], [2.645, 7.499, 6.216], [8.332, 1.097, 7.215], [2.472, 10.2, 8.009], [7.482, 9.965, 5.395], [10.321, 6.966, 8.265], [2.73, 8.938, 10.288], [4.007, 6.961, 5.527], [9.766, 8.046, 9.462], [4.484, 10.49, 11.674], [2.395, 1.121, 5.811], [9.551, 9.743, 8.976], [1.539, 3.079, 10.235], [0.201, 0.15, 6.895], [9.241, 6.435, 7.143], [7.943, 5.784, 7.835], [9.274, 2.837, 10.082], [3.154, 8.936, 8.743], [6.606, 1.45, 11.985], [2.332, 3.772, 8.956], [5.884, 4.93, 5.242], [5.054, 3.574, 21.429], [5.057, 7.075, 21.422], [7.582, 0.081, 21.623], [9.978, 6.998, 19.333], [7.579, 7.079, 21.62], [3.798, 0.074, 23.006], [5.228, 0.092, 19.218], [9.048, 3.577, 23.018], [2.328, 7.071, 21.613], [8.99, 2.947, 16.074], [7.555, 0.842, 15.316], [-0.193, 0.087, 21.425], [1.454, 1.711, 12.713], [1.018, 5.442, 19.768], [3.799, 3.572, 23.012], [-0.453, 3.623, 19.388], [2.211, 8.775, 18.248], [5.088, 1.826, 23.386], [5.812, 5.285, 19.662], [-0.197, 3.574, 21.435], [9.048, 7.078, 23.007], [9.747, 7.47, 15.892], [7.927, 1.731, 17.087], [2.648, 1.82, 23.441], [8.979, 8.8, 19.534], [9.432, 5.772, 15.226], [-0.161, 8.829, 23.369], [6.367, 8.828, 19.737], [1.216, 8.825, 21.902], [-0.194, 7.073, 21.425], [2.332, 0.077, 21.616], [2.649, 8.822, 23.427], [0.8, 7.823, 14.632], [-0.384, 0.113, 19.24], [5.257, 3.389, 19.119], [3.406, 3.924, 18.401], [7.898, 5.332, 23.44], [9.051, 0.078, 23.01], [5.058, 0.084, 21.427], [1.212, 1.824, 21.915], [0.766, 7.249, 17.616], [5.087, 8.825, 23.374], [6.281, 1.75, 19.83], [6.464, 5.327, 21.912], [2.157, 2.074, 17.982], [7.579, 3.578, 21.632], [3.858, 9.135, 19.272], [2.649, 5.327, 23.438], [5.091, 7.174, 19.248], [6.466, 8.829, 21.91], [9.017, 1.967, 18.955], [1.268, 0.12, 18.019], [7.617, 8.718, 17.966], [6.461, 3.159, 17.561], [3.796, 7.072, 23.002], [1.211, 5.322, 21.914], [7.9, 8.828, 23.438], [2.095, 5.363, 17.998], [-0.162, 5.329, 23.386], [6.464, 1.828, 21.917], [0.968, 1.927, 19.787], [8.953, 5.229, 19.4], [3.295, 6.883, 18.444], [6.115, 7.285, 17.616], [0.786, 3.746, 17.765], [4.803, 8.355, 14.738], [8.893, -0.121, 17.607], [2.319, 5.649, 16.029], [7.9, 1.827, 23.446], [5.087, 5.326, 23.378], [-0.16, 1.824, 23.389], [2.328, 3.573, 21.629], [2.736, 9.056, 16.316], [0.946, 8.768, 19.812], [6.156, -0.281, 17.369], [2.114, 2.112, 16.082], [5.071, 0.634, 14.182], [2.67, 7.444, 15.248], [6.402, 9.732, 15.164], [2.69, 0.5, 14.499], [1.079, 6.757, 12.381], [3.422, 6.552, 13.642], [7.304, 5.169, 16.329], [8.407, 2.306, 13.635], [6.902, 4.047, 14.052], [8.772, 7.074, 17.652], [0.664, 3.901, 15.182], [6.722, 9.571, 13.123], [3.978, 1.509, 18.633], [0.66, 0.123, 11.1]]}, "run_times": ["melt and quench of 2 cells with the learned potential PET-MAD, 64 runs (162 atoms): 2,131 to 4,715 s each on 4 vCPUs (AMD EPYC, Intel Xeon).", "r²SCAN relaxation, 127 runs (162 atoms): 116 to 2,075 s each on 16 vCPUs (AMD EPYC, Intel Xeon).", "HSE06 single point, 3 runs (162 atoms): 518 to 958 s each on 16 vCPUs (AMD EPYC)."]}